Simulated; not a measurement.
{"formula": "K2NaAgCl4", "space_group": "Imma", "property": "spin–orbit splittings at the band edges", "method": {"name": "r²SCAN with spin–orbit coupling", "program": "dft", "known_error": "In our tests on 11 semiconductors with no atom heavier than tellurium, r²SCAN's split-off energies were typically 5% under the measured ones (in Carrier and Wei, arXiv:cond-mat/0403409), while its gaps are usually too narrow, and its spin splittings have had only one test against measurement (Sakano et al., arXiv:1205.3005)."}, "notes": ["The bands, and so the gap, were made self-consistent with spin–orbit coupling, with no atom moved.", "The crystal has an inversion, which with time reversal keeps every level twofold, so no band's spins are split.", "Coordinates of k are in the reciprocal axes of the conventional cell.", "The remaining notes are on the crystal's structure and ground state.", "r²SCAN+rVV10 puts Cu's and Ag's filled d levels too high, so such a compound's gap is typically 1 to 2 eV too narrow, and can close."], "values": {"r²SCAN_gap_without_the_coupling_eV": 3.64, "r²SCAN_gap_with_the_coupling_eV": 3.61, "valence_top_at": "zone-boundary point k = (0.5, 0, 0.5)", "conduction_bottom_at": "Γ", "valence_spin_splitting_meV": 0, "valence_spin_splitting_coefficient_α_eV_Å": 0, "conduction_spin_splitting_meV": 0, "conduction_spin_splitting_coefficient_α_eV_Å": 0}, "structure": {"cell": {"a": 8.211, "b": 8.364, "c": 11.745}, "sites": [["K", "4a", 0, 0, 0], ["K", "4c", 0.25, 0.25, 0.25], ["Na", "4d", 0.25, 0.25, 0.75], ["Ag", "4b", 0, 0, 0.5], ["Cl", "8h", 0, 0.0196, 0.74], ["Cl", "8i", 0.2278, 0.25, 0.5096]], "relaxed_in": "r²SCAN+rVV10", "starting_structure": "a calculated one from the Alexandria database"}, "ground_state": {"method": "r²SCAN+rVV10", "program": "dft", "energy_above_hull_meV_per_atom": 27, "magnetic_order": "none"}, "notes_on_the_results": {"notes": ["Without the coupling, neither edge is a threefold level that lies clear of the other bands, so no split-off energy is given."]}, "run_times": {"this_property": ["r²SCAN single point, 2 runs (16 atoms): 9 s (3×3×3 k-mesh) and 16 s (5×5×5 k-mesh) on 4 vCPUs (Intel Xeon).", "r²SCAN single point with band energies (16 atoms, 3×3×3 k-mesh, bands at 55 k-points): 14 s on 16 vCPUs (Intel Xeon).", "r²SCAN single point with band energies, 2 runs (16 atoms, 3×3×3 k-mesh): 10 s (bands at 11 k-points) and 12 s (bands at 20 k-points) on 4 vCPUs (AMD EPYC).", "r²SCAN+SOC single point with band energies (16 atoms, 3×3×3 k-mesh, with a search for the band edges over many further k-points): 18 s on 16 vCPUs (Intel Xeon).", "Together these used 12 vCPU-minutes."]}}